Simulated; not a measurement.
{"property": "binding of a point defect to a dislocation", "host": "CdTe", "host_structure": "zinc-blende", "dislocation": "Frank partial of interstitial type", "burgers_vector": "1/3⟨111⟩, 3.79 Å long", "line": "⟨110⟩", "fault_plane": "{111}", "core": "Te core", "form": "a bonding that the learned potential proposed", "defect": "Te vacancy", "series": ["Substitutes for Te, and its vacancy, at the Frank partial of interstitial type (Te core) in CdTe, by defect", "Te vacancy at the dislocations of CdTe, by dislocation"], "definition": "The defect's energy in the perfect crystal less that at its best place found at the core, each over the same cell without it, so that a positive value means attraction. The defect is defined by the atoms added and removed, and may take any shape. The main value has the Fermi level at the middle of each method's own gap, and on each side the charge that HSE06 makes stable there, among those found. The cores' own bands keep their filling.", "cell": "A periodic cell of 624 atoms, 18.5 Å long along the line, has two straight dislocations of opposite sign, joined by a ribbon of extrinsic stacking fault. Each lies 24 Å from the nearest other, and the cell was strained to cancel its mean stress, except along the line. The two cores are chemically unlike, and can carry opposite charges, which shifts each one's electrostatic potential. One dislocation takes the defect.", "method": "Plane-wave PAW DFT in our DFT code, at 0 K, with no vibrations or spin–orbit coupling. Every run has a cutoff of 330 eV (the middle of its fade, and below the program's default for many elements), with our DFT code's larger frozen core for Cd and Te, and Gaussian smearing of 0.01 eV. r²SCAN relaxed the structures, at its own lattice. The values in HSE06 and a dielectric-dependent r²SCAN hybrid (13.3% exact exchange, which is 1/ε∞ in r²SCAN) are single points on those. Each supercell's energy follows our DFT code's search for lower electronic states, magnetic ones included. The reference is a perfect supercell of 576 atoms with the same length along the line. Forces are under 0.02 eV/Å, at the k-point (¼, ¼, ¼). Charged cells have Kumagai and Oba's correction, with r²SCAN's static permittivity (a mean of 10.7), and the two cells are aligned by the potential at the atoms farthest from the cores. A charge counts only where our own test finds its carriers bound to the defect, and not spread through the cell or along a core. A carrier that only a hybrid's own relaxation would trap is missed.", "search": "At the core the learned potential PET-MAD made 68 relaxations, from unlike sites and from random leaps. At each charge of the main search another learned potential relaxed 48 starts. In 88 more in all, a neighbour had filled the vacancy. DFT relaxed 38 structures: the lowest of those and some sites picked for their strain or bonding, and at other charges its own lowest and some with a bond opened. The perfect crystal was searched likewise, with 16 in DFT.", "known_errors": "This kind of calculation missed its small check against measurements. In Si, r²SCAN binds neutral O 44% and neutral B 90% more strongly than measured, and neutral Au 53% more weakly, though measurements average over sites. A weaker check of sites, mostly against images of nitride alloys, passed with 9 of 10: in eight cases in GaN, AlN and diamond (four from one experiment) r²SCAN puts the solute on the observed side of the core, as its size alone would, and in GaN it picks the dislocation that gathers more Al, but not the one that gathers more Mg. Binding energies in other hosts, and the charge levels, are unchecked. In 15 repeats, a cell with 1.8 times the atoms changed r²SCAN's binding by 0.025 eV (3%) on average, and by up to 0.08 eV (20%) for a charged dopant in GaAs. In 5, a longer line changed it by 0.016 eV (1%) on average. In 29 random cases, two searches from different seeds, one twice as wide and neither with exchanges of atoms, gave main values within 0.05 eV in 25. For a vacancy and an interstitial in SiC they differed by 0.6 and 0.7 eV (19 and 66%). In 6 cases the energy at some charge differed by over 0.1 eV, so the other charges and the levels are less sure. On 67 bindings in 14 semiconductors, r²SCAN in VASP differed by 0.024 eV (2%) on average, and at most by 0.18 eV (43%), for Cu in InP. That leaves out five in which VASP ended in another spin state, and those in which it gave no value. In 58 tests of r²SCAN, PBEsol and RPBE on small cells, these settings gave forces within 0.5% of those at 600 eV with the default cores.", "doubts": ["Some of these results are doubtful; see the notes after them."], "charge": {"at_the_core": 0, "in_the_perfect_crystal": 2}, "binding_energy_eV": {"r²SCAN": 2.6, "HSE06": 2.28, "dielectric-dependent r²SCAN hybrid": 2.5}, "by_charge": {"+2": {"r²SCAN at the core": "2 Te + 2 Cd at 1.99–3.16 Å from the defect's middle, 0.0 μB", "r²SCAN in the perfect crystal": "4 Cd at 3.58–3.59 Å from the defect's middle, 0.0 μB", "binding_eV": {"r²SCAN": 1.66, "HSE06": 1.62}}, "+1": {"r²SCAN at the core": "2 Te + 2 Cd at 2.17–3.08 Å from the defect's middle, 1.0 μB, and metastable, as freeing carriers to a band gains 0.11 eV", "r²SCAN in the perfect crystal": "2 Cd at 2.53–2.57 Å from the defect's middle, 1.0 μB, and metastable, as freeing carriers to a band gains 0.15 eV"}, "0": {"r²SCAN at the core": "1 Te + 3 Cd at 3.00–3.59 Å from the defect's middle, 0.0 μB", "binding_eV": {"r²SCAN": 2.99, "HSE06": 3.01}}, "−1": {"r²SCAN at the core": "2 Te + 2 Cd at 2.10–3.12 Å from the defect's middle, 1.0 μB, but not stable while the clean core is neutral, so the core itself may hold these carriers", "r²SCAN in the perfect crystal": "4 Cd at 2.09–2.13 Å from the defect's middle, 1.0 μB, and metastable, as freeing carriers to a band gains 0.31 eV"}, "−2": {"r²SCAN at the core": "2 Te + 1 Cd at 2.07–2.78 Å from the defect's middle, 0.0 μB, but not stable while the clean core is neutral, so the core itself may hold these carriers", "r²SCAN in the perfect crystal": "4 Cd at 2.14–2.17 Å from the defect's middle, 0.0 μB, and metastable, as freeing carriers to a band gains 0.36 eV"}}, "charge_levels": {"about": "Transitions between the charges that count, in eV above the perfect crystal's valence edge, so with no shallow, hydrogen-like ones. HSE06 has only the charges that r²SCAN makes stable, or nearly so, in or near its gap, at the core or in the crystal. The core's are given only within the window in which the clean core stays neutral, as judged by the clean array's bands and by opening or forming a bond to trap two carriers, with like trials of one.", "r²SCAN": {"crystal's_gap": 1.17, "in_the_perfect_crystal": {"+2/0": 0.78}, "window": [0.27, 1.13], "at_the_core": "none found"}, "HSE06": {"crystal's_gap": 1.52, "in_the_perfect_crystal": {"+2/0": 1.12}, "window": [0.33, 1.44], "at_the_core": {"+2/0": 0.43}}}, "structures_in_r²SCAN": {"about": "Of the main states. Atoms are given in Å from the middle of the defect, with z along the line, and at the core y normal to {111}. The crystal's nearest neighbours are 2.84 Å apart.", "clean_core": {"period_ang": 9.27, "in_9.27_ang_of_line": {"rings_of_3_4_5_or_7_atoms": {"4": 1, "5": 2, "7": 1}, "atoms_without_their_four_usual_neighbours": {"Cd bonded to 3 Te": 1, "Te bonded to 1 Cd and 2 Te": 1, "Te bonded to 2 Cd and 1 Te": 1, "Te bonded to 3 Cd": 3, "Te bonded to 3 Cd and 1 Te": 1}}, "shortest_and_longest_bonds_ang": {"Cd–Te": [2.69, 3.06], "Te–Te": [2.75, 2.81]}, "least_and_greatest_bond_angle_deg": [78, 152]}, "at_the_core": {"ang_from_the_core's_middle": 1.3, "side": "the extra half-plane's (compressed)", "clean_site's_Voronoi_volume_percent_over_the_crystal's": 7.3, "clean_site's_neighbours": {"Cd": 2, "Te": 1}, "electron's_potential_energy_at_the_clean_site_over_the_far_atoms'_eV": -0.38, "nearest_atoms": "1 Te + 3 Cd at 3.00–3.59 Å from the defect's middle", "ang_off_its_site": 0.23, "host_atoms_that_moved_over_0.3_bonds": 1, "moment_added_to_the_cell_muB": 0.0, "atoms": ["Te 1.13 2.15 1.75", "Cd -0.15 -3.24 -0.18", "Cd -3.17 0.73 -0.56", "Cd 0.27 3.54 -0.54", "Te 1.12 2.17 -2.85", "Te 2.73 -2.66 -0.56", "Te -3.72 -0.34 1.93", "Te -0.94 -3.50 2.37", "Te -2.65 3.41 -0.55", "Te -0.88 -3.46 -2.82", "Cd 1.93 -2.68 -3.18", "Te -3.66 -0.24 -3.09", "Cd -2.49 0.67 4.34", "Cd 3.88 2.73 1.76"]}, "in_the_perfect_crystal": {"nearest_atoms": "4 Cd at 3.58–3.59 Å from the defect's middle", "ang_off_its_site": 0.0, "host_atoms_that_moved_over_0.3_bonds": 0, "moment_added_to_the_cell_muB": 0.0, "charge_correction_eV": 0.25, "atoms": ["Cd -1.69 1.20 -2.92", "Cd -1.69 1.19 2.92", "Cd 3.38 1.20 0.00", "Cd 0.00 -3.59 0.00", "Te 0.04 -0.03 -4.68", "Te 0.04 -0.03 4.68", "Te -1.33 3.86 2.31", "Te -1.33 3.86 -2.31", "Te 2.67 3.86 0.00", "Te -4.09 -0.03 2.31", "Te -4.09 -0.03 -2.31", "Te 4.05 -0.03 2.38", "Te 1.38 -3.81 -2.38", "Te 4.05 -0.03 -2.38", "Te -2.75 -3.81 0.00", "Te 1.38 -3.81 2.38"]}}, "notes_on_the_results": {"doubts": ["Atoms over two bonds from the defect moved by up to 3.4 Å, so the core has shifted or been rebuilt, and the value holds for one defect in each 19 Å of line."]}, "run_times": ["r²SCAN relaxation of the host alone in the dipole's cell, with a search for lower electronic states, in our DFT code (624 atoms): 90 s on one H100.", "a search of a defect's sites and shapes, with the learned potential PET-MAD, 2 runs (576 to 624 atoms): 233 to 594 s each on 16 vCPUs (AMD EPYC).", "r²SCAN relaxation of the defect in the dipole's cell, with a search for lower electronic states, in our DFT code, 38 runs (623 atoms): 88 to 694 s each on one H100.", "relaxations with a learned potential, and not DFT, 16 runs (575 to 623 atoms): 6 to 18 s each on one shared H100.", "HSE06 single point of the defect in the dipole's cell, with a search for lower electronic states, in our DFT code, 3 runs (623 atoms): 193 to 218 s each on one H100.", "HSE06 single point of the host alone in the dipole's cell, with a search for lower electronic states, in our DFT code (624 atoms): 216 s on one H100.", "r²SCAN relaxation of carriers that the clean core traps, in the dipole's cell, with a search for lower electronic states, in our DFT code, 10 runs (624 atoms): 137 to 560 s each on one H100.", "HSE06 single point of carriers that the clean core traps, in the dipole's cell, with a search for lower electronic states, in our DFT code, 3 runs (624 atoms): 194 to 217 s each on one H100.", "dielectric-dependent r²SCAN hybrid single point of the defect in the dipole's cell, with a search for lower electronic states, in our DFT code (623 atoms): 296 s on one H100.", "dielectric-dependent r²SCAN hybrid single point of the host alone in the dipole's cell, with a search for lower electronic states, in our DFT code (624 atoms): 301 s on one H100.", "r²SCAN relaxation of the host alone in the perfect supercell, with a search for lower electronic states, in our DFT code (576 atoms): 61 s on one H100.", "r²SCAN relaxation of the defect in the perfect supercell, with a search for lower electronic states, in our DFT code, 16 runs (575 atoms): 71 to 184 s each on one H100.", "HSE06 single point of the defect in the perfect supercell, with a search for lower electronic states, in our DFT code, 3 runs (575 atoms): 177 to 183 s each on one H100.", "HSE06 single point of the host alone in the perfect supercell, with a search for lower electronic states, in our DFT code (576 atoms): 135 s on one H200.", "dielectric-dependent r²SCAN hybrid single point of the defect in the perfect supercell, with a search for lower electronic states, in our DFT code (575 atoms): 248 s on one H100.", "dielectric-dependent r²SCAN hybrid single point of the host alone in the perfect supercell, with a search for lower electronic states, in our DFT code (576 atoms): 201 s on one H200."]}